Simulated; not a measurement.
{"formula": "Ge19P4Br4", "space_group": "P-43n", "property": "orbital make-up of the electronic states", "method": {"name": "r²SCAN, with Löwdin's projections of the states", "program": "our DFT code", "known_error": "In our tests on 61 crystals, our DFT code and VASP agreed within 0.05 eV on a centre and 1 point on a share nine times in ten, but another choice of orbitals often changes a share by 10 to 60% of itself, and typically moves a centre by 0.1 eV, or by 0.3 for an early metal's d and 0.7 for a metal's p."}, "notes": ["Our DFT code projects the states on free atoms' orbitals, made orthogonal by Löwdin's method, and our own script averages over energy, so counts and shares are approximate.", "A shell's centre is the mean energy of the middle 80% of its filled states, over all its element's atoms, and its marks are the means around their 10% and 90% points. Its count includes its share of the bonds, so a formally empty shell has one too.", "Energies are from the valence-band top, and states are counted down to −17 eV. A shell may have gaps between its marks, so its centre is a mean and needn't be a level. Weight in a distant band can pull a mark far out, and the centre too.", "The shares of the highest filled and the lowest empty state are means over any states that are degenerate with them. Those within 0.3 eV can differ, since a flatter band nearby can outweigh that state.", "The rest of the states lies in shells that aren't named, such as most elements' outer s, or in no orbital, as between the atoms.", "These states are calculated without spin–orbit coupling, which would split Br 4p.", "The remaining notes are on the crystal's structure and ground state.", "The gap in r²SCAN is typically 20 to 30% too narrow, by our tests."], "structure": {"cell": {"a": 10.456}, "sites": [["Ge", "6c", 0.25, 0.5, 0], ["Ge", "8e", 0.1851, 0.1851, 0.1851], ["Ge", "24i", 0.0015, 0.1185, 0.6929], ["P", "8e", 0.3158, 0.3158, 0.3158], ["Br", "2a", 0, 0, 0], ["Br", "6d", 0.25, 0, 0.5]], "relaxed_in": "r²SCAN", "starting_structure": "a calculated one from the Materials Project"}, "values": {"filled_shells": {"Ge 4s": {"electrons_per_atom": 1.3, "centre_eV": -8.15, "lower_mark_eV": -11.3, "upper_mark_eV": -3.7}, "Ge 4p": {"electrons_per_atom": 2.6, "centre_eV": null, "lower_mark_eV": null, "upper_mark_eV": -0.4}, "P 3p": {"electrons_per_atom": 3.4, "centre_eV": null, "lower_mark_eV": null, "upper_mark_eV": -0.9}, "Br 4p": {"electrons_per_atom": 5.5, "centre_eV": -1.44, "lower_mark_eV": -3.2, "upper_mark_eV": -0.4}}, "shares_within_0.3_eV_of_the_valence_band_top_percent": {"Ge 4p": 63, "Br 4p": 30, "P 3p": 4, "Ge 4s": 1, "the rest": 2}, "shares_within_0.3_eV_of_the_conduction_band_bottom_percent": {"Ge 4s": 40, "Ge 4p": 36, "P 3p": 7, "Br 4p": 4, "the rest": 13}, "shares_of_the_highest_filled_state_percent": {"Ge 4p": 61, "Br 4p": 32, "P 3p": 3, "Ge 4s": 1, "the rest": 2}, "shares_of_the_lowest_empty_state_percent": {"Ge 4s": 43, "Ge 4p": 38, "P 3p": 4, "Br 4p": 2, "the rest": 13}}, "ground_state": {"method": "r²SCAN", "program": "our DFT code", "energy_above_hull_meV_per_atom": 0, "magnetic_order": "none"}, "notes_on_the_results": {"notes": ["Part of Ge 4p lies far down, among the s bands, which pull its lower mark down to −9.0 eV, and can pull its centre too, which comes out at −3.00 eV, so neither is given as a value.", "Part of P 3p lies far down, among the s bands, which pull its lower mark down to −7.9 eV, and can pull its centre too, which comes out at −3.24 eV, so neither is given as a value."]}, "run_times": {"this_property": ["Our DFT code, r²SCAN single point with density of states (54 atoms, 3×3×3 k-mesh, 6×6×6 k-mesh for the density of states): 5.5 min on 16 vCPUs (Intel Xeon)."]}}